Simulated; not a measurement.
{"formula": "CaNi2Pt3", "space_group": "P6/mmm", "property": "relaxed structure and formation energy", "method": {"name": "r²SCAN", "program": "dft", "known_error": "On magnetic metals in our tests, it missed measured formation enthalpies by 0.08 eV per atom and volumes by 2% on average. Its competing phases and elements may have used any of our builds. Put on one zero, their energies agreed within 0.13 meV per atom in nine of ten, but about one magnetic run in fifty ended in another state."}, "notes": ["A learned potential took the relaxation's first steps, and DFT finished it. No distortion of lower symmetry was looked for, except any that an order of spins or orbitals brings, so the crystal may be unstable against one.", "The values with spin–orbit coupling rest on a further run, with no atom moved and the spins started along c. All the others leave it out.", "The hull is built from a list of measured and predicted phases of these elements, in the same method. Most of those were relaxed by a learned potential and then loosely by DFT, which in a few left the potential's cell as it was.", "In our tests the cohesive energies of 22 transition metals missed by 0.4 eV per atom on average, and a compound carries its elements' errors in proportion.", "The states at the Fermi level are averaged over about 0.1 eV.", "The formation energy is relative to fcc Ca, ferromagnetic fcc Ni and fcc Pt.", "Our list of phases has no other structure of this formula, so none was compared."], "caution": "Some of these results are doubtful; see the notes after them.", "values": {"formation_energy_eV_per_atom": -0.502, "energy_above_hull_meV_per_atom": 63, "cohesive_energy_eV_per_atom": 5.24, "band_gap_eV": 0.0, "states_at_fermi_level_per_eV_per_atom": 0.58, "unenhanced_sommerfeld_coefficient_mJ_per_K2_per_mol_of_atoms": 1.37, "density_g_per_cm3": 12.54, "volume_Å3_per_atom": 16.39, "magnetic_order": "antiferromagnetic", "kind_of_order_is_decided_in_this_method": true, "net_moment_μB_per_formula_unit": 0.0, "formation_energy_with_spin_orbit_eV_per_atom": -0.494, "band_gap_with_spin_orbit_eV": 0.0, "states_at_fermi_level_with_spin_orbit_per_eV_per_atom": 0.57, "dimensions_of_bonding": 3, "is_polar": false, "nearest_neighbours_Å": {"Ni–Pt": 2.53, "Ca–Ni": 3.07}, "neighbours": {"Ca": "6 Ni at 3.07 Å and 12 Pt at 3.33 Å", "Ni": "6 Pt at 2.53 Å, 3 Ni at 3.07 Å and 3 Ca at 3.07 Å", "Pt": "4 Ni at 2.53 Å, 4 Pt at 2.66 Å and 4 Ca at 3.33 Å [icosahedron]"}, "lowest_mixture_of_other_formulas": [{"formula": "Ni3Pt", "space_group": "Pm-3m", "share_of_atoms": 0.444, "formation_energy_eV_per_atom": -0.09, "structure_is_from": "the Materials Project"}, {"formula": "CaPt2", "space_group": "Fd-3m", "share_of_atoms": 0.333, "formation_energy_eV_per_atom": -1.024, "structure_is_from": "the Materials Project"}, {"formula": "CaPt3", "space_group": "R-3m", "share_of_atoms": 0.222, "formation_energy_eV_per_atom": -0.824, "structure_is_by_analogy": true}], "energy_above_that_mixture_meV_per_atom": 63}, "structure": {"cell": {"a": 5.318, "c": 4.015}, "sites": [["Ca", "1a", 0, 0, 0], ["Ni", "2c", "1/3", "2/3", 0], ["Pt", "3g", 0.5, 0, 0.5]], "relaxed_in": "r²SCAN", "before_relaxation": {"source": "a calculated one from the Alexandria database", "space_group": "P6/mmm", "cell": {"a": 5.365, "c": 4.053}, "sites": [["Ca", "1a", 0, 0, 0], ["Ni", "2c", "1/3", "2/3", 0], ["Pt", "3g", 0.5, 0, 0.5]]}}, "notes_on_the_results": {"notes": ["Only some starts reach its moments, and DFT often gives such a metal moments that the real one lacks, so this one's may not be real."]}, "run_times": {"relaxation_and_ground_state": ["The learned potential PET-OMat, first guess at the structure, which DFT may not use (6 atoms): 9 s on 4 vCPUs (AMD EPYC).", "r²SCAN single point, 13 runs: from 3 s (6 atoms, 441 k-points, light settings) to 12 s (12 atoms, 245 k-points, spin-polarised, light settings) on 4 vCPUs (AMD EPYC), summing to 77 s.", "r²SCAN single point, 5 runs (12 atoms, spin-polarised): from 8 s to 18 s (both of those: 216 k-points, light settings) on 16 vCPUs, summing to 66 s.", "r²SCAN relaxation, 2 runs (6 atoms, 441 k-points, 5 steps): 5 to 6 s each on 4 vCPUs (AMD EPYC).", "r²SCAN relaxation, 2 runs: 8 s (6 atoms, 1,200 k-points, 4 steps) and 29 s (12 atoms, 600 k-points, spin-polarised, 5 steps) on 16 vCPUs.", "r²SCAN single point with band energies (12 atoms, 600 k-points, bands at 112 k-points, spin-polarised): 22 s on 16 vCPUs (AMD EPYC).", "r²SCAN single point with density of states (12 atoms, 144 k-points, 1,152-point k-mesh for the density of states, spin-polarised): 23 s on 16 vCPUs (AMD EPYC).", "r²SCAN+SOC single point with density of states (12 atoms, 144 k-points, 1,152-point k-mesh for the density of states): 52 s on 16 vCPUs (AMD EPYC).", "Together these used 60 vCPU-minutes."]}}